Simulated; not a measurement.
{"step": "SiO* → O* + Si*", "face": "Mo(110)", "about": "Part of a network of reactions for the thermal atomic layer deposition of Mo on itself. The slab was cut from the crystal at rev-vdW-DF2's lattice (a = 3.149 Å), and is 6.7 Å thick, with its lowest 50% of atoms held. In rev-vdW-DF2's tests of this slab with Cl, CO and an adatom, a finer k-mesh than the energies' moved an energy of adsorption by up to 0.03 eV (1.5%), a wider cell (where the site was the same) by 0.02 eV (0.8%), and more held layers by 0.02 eV (0.9%), where the percentages are of those energies' mean size. ", "method": "Plane-wave PAW DFT in our DFT code. rev-vdW-DF2 made the structures and vibrations, from starts that learned potentials proposed, and r²SCAN+rVV10, optB88-vdW and RPBE are single points on those structures. optB88-vdW is close kin to rev-vdW-DF2, so their agreement shows little, and RPBE has no dispersion, so it binds large fragments too weakly. A star marks what is adsorbed. Each fragment is alone in its cell on a clean face, where a film that grows is crowded and rough. Energies are electronic, with no zero-point energy unless they say so. The slab is Mo64, with its lowest 32 atoms held, in a cell of 1.12 nm² by 22.5 Å, with a dipole correction. Its k-mesh is 2×2 shifted for structures and 3×3 for energies, which are extrapolated from a Gaussian smearing of 0.2 eV. Each energy had a search for lower electronic states. rev-vdW-DF2's also tested for a magnet, and the other methods have spin only where it found one. Wavenumbers are with the slab held still, so by the reduced mass the stretch of a bond to one of its atoms is too low, by up to about half where that atom is much the lighter. Reactants and products are each at their lowest found, and apart, from runs that aren't among those timed here. Free molecules and solids were relaxed in rev-vdW-DF2 too, in cells and meshes of their own, and each method has one cutoff for them and the slab. Atoms count as bonded within 1.22 times the sum of their covalent radii plus 0.1 Å, and hollows of different stacking aren't told apart.", "search": "The learned potential PET-MAD began 18 scans and 40 guesses with the bonds half made, and refined the lowest, which it also tried at 24 other places. Another learned potential climbed from 32 copies of the lowest tops. DFT tried 1 of the lowest paths, and a lower one may exist. Moves between sites and conformers are taken to be faster than the step. One calculator jumped between all these structures, which is the likely cause of any warning on its trajectory's energy.", "known_errors": ["Against 15 barriers of small molecules on Ru, Rh, Ir and NiAl, derived from measurements (three are those of functionals that match molecular beams, one of them RPBE), the mean absolute error was 0.41 eV (46% of the mean size) in rev-vdW-DF2, 0.50 (55%) in r²SCAN+rVV10, 0.35 (39%) in optB88-vdW and 0.16 (18%) in RPBE. On average rev-vdW-DF2 put the 7 from the gas 0.56 eV (77%) too low, the 5 splittings on the surface 0.29 eV (31%) too low and the 3 recombinations 0.28 eV (22%) too high. In rev-vdW-DF2, 29 differences between them of over 0.2 eV (0.87 on average) were 58% off, and 86% had the right sign. So rev-vdW-DF2 missed our pass mark (0.2 eV and 25%, with differences under 50% off and 85% right in sign). RPBE met it. Trends between faces are barely tested. No measured case had a halogen, a precursor or a large ligand, or was on Mo or a silicide.", "No measured case had B, Si, P, a bare cluster or a C–C scission, and the error in an energy of formation grows with each atom.", "A random 162 steps were searched again on PET-MAD alone, about three times as hard and from another seed. In rev-vdW-DF2 its top was over 0.1 eV lower (about 14% of a typical barrier) in 24, and that much higher in 11. Only 10 of the lower ones were converged saddles that lead to the products, and those were at most 0.5 eV lower.", "As a test of the program alone, VASP made r²SCAN+rVV10 single points on the same structures for 1099 steps of smaller fragments without spin. Its barriers differed from our DFT code's by a mean 0.004 eV (0.6% of their mean size), and by at most 0.03."], "outcome": "The top is a saddle that was converged on DFT's forces, with a negative curvature along its mode. DFT relaxations from its two sides gave the structures before and after it. Those could stop at 0.05 eV/Å, so either may be a shelf and no true minimum.", "top_above_the_reactants_eV": {"rev-vdW-DF2": 0.08, "r²SCAN+rVV10": 0.11, "optB88-vdW": 0.09, "RPBE": 0.13, "range": "0.05 eV, 49% of their mean size (0.03 eV without RPBE)"}, "top_above_the_free_molecule_eV": {"rev-vdW-DF2": -3.26, "r²SCAN+rVV10": -3.68, "optB88-vdW": -3.16, "RPBE": -2.57, "range": "1.11 eV, 35% of their mean size (0.52 eV without RPBE)", "signs": "agree"}, "reaction_energy_eV": {"rev-vdW-DF2": -0.95, "r²SCAN+rVV10": -1.07, "optB88-vdW": -0.94, "RPBE": -0.95, "range": "0.13 eV, 13% of their mean size (0.13 eV without RPBE)", "signs": "agree"}, "rates": {"about": "By transition-state theory, at kT/h over the highest in free energy of the top and the two sides, with no tunnelling, diffusion or count of equivalent paths. Where two fragments meet, a constant is per site, and is to be multiplied by both coverages. The adsorbate's atoms vibrate harmonically on a rigid slab, with imaginary modes and those under 50 cm⁻¹ raised to that, which understates the entropy of what is loosely bound.", "°C": [200, 300, 400], "forward": {"rev-vdW-DF2_zero_point_change_to_the_top_eV": -0.03, "rev-vdW-DF2_prefactor_over_the_top_at_300_°C_per_s": "5.0e+12", "log10_rate_constant_per_s": {"rev-vdW-DF2": [12.1, 12.2, 12.3], "r²SCAN+rVV10": [11.8, 12.0, 12.1], "optB88-vdW": [11.9, 12.1, 12.2], "RPBE": [11.5, 11.8, 11.9], "range": [0.6, 0.4, 0.4], "range_without_RPBE": [0.3, 0.2, 0.2]}}, "backward": {"rev-vdW-DF2_zero_point_change_to_the_top_eV": -0.03, "rev-vdW-DF2_prefactor_over_the_top_at_300_°C_per_s": "8.3e+12", "log10_rate_constant_per_s": {"rev-vdW-DF2": [2.3, 4.2, 5.5], "r²SCAN+rVV10": [0.6, 2.8, 4.3], "optB88-vdW": [2.2, 4.1, 5.5], "RPBE": [1.7, 3.7, 5.1], "range": [1.7, 1.4, 1.2], "range_without_RPBE": [1.7, 1.4, 1.2]}}, "from_the_gas": {"about": "Of an ideal gas that is trapped at every collision, and then either leaves or takes this step, on 15 sites a nm².", "collisions_per_site_and_s_at_10_Pa": [12000.0, 11000.0, 10000.0], "log10_chance_per_collision": {"rev-vdW-DF2": [0.0, 0.0, 0.0], "r²SCAN+rVV10": [0.0, 0.0, 0.0], "optB88-vdW": [0.0, 0.0, 0.0], "RPBE": [0.0, 0.0, 0.0], "range": [0.0, 0.0, 0.0], "range_without_RPBE": [0.0, 0.0, 0.0]}}}, "in_rev-vdW-DF2": {"apart": {"SiO*": "O to 2 Mo; Si to 4 Mo", "O*": "O to 3 Mo", "Si*": "Si to 4 Mo"}, "along_the_path": {"before": {"eV_against_the_top_on_the_structures_mesh": -0.06, "parting_O1–Si2_Å": 1.82, "bonded": "O to 3 Mo; Si to 4 Mo"}, "top": {"eV_against_the_top_on_the_structures_mesh": 0.0, "parting_O1–Si2_Å": 2.13, "bonded": "O to 3 Mo; Si to 4 Mo"}, "after": {"eV_against_the_top_on_the_structures_mesh": -0.32, "parting_O1–Si2_Å": 3.03, "bonded": "O to 3 Mo; Si to 3 Mo"}}, "at_the_top": {"bonds_to_the_slab_Å": {"O1–Mo(s)": [2.1, 2.12, 2.15], "Si2–Mo(s)": [2.5, 2.54, 2.86, 2.92]}, "own_bonds_Å": {"O1–Si2": 2.13}, "bader_charge_e": -1.05, "bader_charges_e": {"O1": -1.17, "Si2": 0.12}, "work_function_eV": {"clean": 4.84, "with_it": 4.88}, "d_band_centre_of_the_bonded_atoms_when_clean_eV": -0.21, "largest_move_of_a_slab_atom_Å": 0.14, "wavenumbers_cm-1": "208i 173 208 262 312 435", "structure_Å": "O1 0.00 0.00 1.35; Si2 -0.34 2.03 1.92; Mo(s) -1.40 0.79 -0.03; Mo(s) -0.32 -1.72 0.10; Mo(s) 1.49 0.78 0.09; Mo(s) -2.18 3.35 0.07; Mo(s) 0.58 3.39 0.02"}}, "notes": ["No barrier was sought between the gas and its adsorbed state."], "run_times": ["a search for a fragment's poses with the learned potential PET-MAD (66 atoms): 61 s on 16 vCPUs (AMD EPYC).", "a search for a step's saddles with the learned potential PET-MAD (66 atoms): 265 s on 16 vCPUs (AMD EPYC).", "rev-vdW-DF2 search for a saddle and its ends in our DFT code, with the learned potential PET-MAD choosing the steps (66 atoms): 278 s on 16 vCPUs (AMD EPYC).", "rev-vdW-DF2 relaxation of a slab in our DFT code (64 atoms): 29 s on 16 vCPUs (AMD EPYC).", "rev-vdW-DF2 single point on a slab in our DFT code, with a search for lower electronic states, 3 runs (64 to 66 atoms): 19 to 242 s each on 16 vCPUs (AMD EPYC).", "r²SCAN+rVV10 single point on a slab in our DFT code, with a search for lower electronic states, 2 runs (64 to 66 atoms): 123 to 177 s each on 16 vCPUs (AMD EPYC).", "optB88-vdW single point on a slab in our DFT code, with a search for lower electronic states, 2 runs (64 to 66 atoms): 34 to 37 s each on 16 vCPUs (AMD EPYC).", "RPBE single point on a slab in our DFT code, with a search for lower electronic states, 2 runs (64 to 66 atoms): 28 to 32 s each on 16 vCPUs (AMD EPYC).", "searches for saddles and their ends with a learned potential, and not DFT (66 atoms): 14 s on one shared H100.", "rev-vdW-DF2 force constants of an adsorbate by finite differences in our DFT code (66 atoms): 129 s on 16 vCPUs (AMD EPYC)."]}